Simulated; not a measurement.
{"formula": "SrZnOSe", "space_group": "P6_3mc", "property": "shifts of the vibrations at Γ with pressure", "method": {"name": "harmonic modes at Γ, from force constants by perturbation theory in r²SCAN, in cells with 2% less and more volume, with the shape and atoms relaxed", "program": "The DFT code, with our own scripts for the modes and their slopes", "known_error": "In our tests on 14 insulators without moments, half of 62 measured slopes, all under 10 cm⁻¹ per GPa, were met within 0.4, and nine in ten within 1.1."}, "notes": ["A Grüneisen parameter is −d ln ν/d ln V, and a slope is that times the frequency over the bulk modulus, both at zero pressure and 0 K.", "In our tests, two codes' Grüneisen parameters differed by up to 0.15 for lines above 170 cm⁻¹, and mostly by up to 0.4 for those from 90 to 150, and none under 90 was compared. For a line near 90 cm⁻¹ that pressure softens fast, they were −5.9 and −4.4.", "Polar modes are taken at their transverse frequencies.", "The remaining notes are on the crystal's structure and ground state.", "The gap in r²SCAN is typically 20 to 30% too narrow, by our tests."], "values": {"highest_mode_slope_cm-1_per_GPa": 6.5, "highest_mode_gruneisen_parameter": 0.67, "least_gruneisen_parameter_of_modes_from_50_cm-1": 0.1, "modes": [{"frequency_cm-1": 54, "symmetry": "E2", "allowed_in": "Raman", "gruneisen_parameter": 3.4, "slope_cm-1_per_GPa": 2.9, "kinetic_energy_and_motion": "Zn 36%, Se 34%, Sr 26%"}, {"frequency_cm-1": 75, "symmetry": "E2", "allowed_in": "Raman", "gruneisen_parameter": 0.1, "slope_cm-1_per_GPa": 0.1, "kinetic_energy_and_motion": "Sr 63%, Se 18%"}, {"frequency_cm-1": 92, "symmetry": "E1", "allowed_in": "Raman and infrared", "gruneisen_parameter": 1.1, "slope_cm-1_per_GPa": 1.6, "kinetic_energy_and_motion": "Sr 53%, Zn 22%, Se 20%"}, {"frequency_cm-1": 97, "symmetry": "B1", "allowed_in": "neither Raman nor infrared", "gruneisen_parameter": 2.0, "slope_cm-1_per_GPa": 3.2, "kinetic_energy_and_motion": "Zn 41%, Se 30%, Sr 21%"}, {"frequency_cm-1": 128, "symmetry": "B1", "allowed_in": "neither Raman nor infrared", "gruneisen_parameter": 0.7, "slope_cm-1_per_GPa": 1.6, "kinetic_energy_and_motion": "Sr 58%, Se 42%"}, {"frequency_cm-1": 129, "symmetry": "A1", "allowed_in": "Raman and infrared", "gruneisen_parameter": 2.5, "slope_cm-1_per_GPa": 5.2, "kinetic_energy_and_motion": "Sr 54%, Se 45%"}, {"frequency_cm-1": 167, "symmetry": "E1", "allowed_in": "Raman and infrared", "gruneisen_parameter": 2.0, "slope_cm-1_per_GPa": 5.4, "kinetic_energy_and_motion": "Zn 52%, Se 48%; stretches Zn–Se"}, {"frequency_cm-1": 167, "symmetry": "E2", "allowed_in": "Raman", "gruneisen_parameter": 2.0, "slope_cm-1_per_GPa": 5.4, "kinetic_energy_and_motion": "Zn 52%, Se 48%; stretches Zn–Se"}, {"frequency_cm-1": 199, "symmetry": "A1", "allowed_in": "Raman and infrared", "gruneisen_parameter": 0.48, "slope_cm-1_per_GPa": 1.5, "kinetic_energy_and_motion": "Zn 60%, Se 23%; shifts ZnO groups"}, {"frequency_cm-1": 208, "symmetry": "B1", "allowed_in": "neither Raman nor infrared", "gruneisen_parameter": 0.69, "slope_cm-1_per_GPa": 2.3, "kinetic_energy_and_motion": "Zn 47%, Se 28%, Sr 20%"}, {"frequency_cm-1": 327, "symmetry": "E1", "allowed_in": "Raman and infrared", "gruneisen_parameter": 1.4, "slope_cm-1_per_GPa": 7.4, "kinetic_energy_and_motion": "O 88%; turns ZnO groups"}, {"frequency_cm-1": 329, "symmetry": "E2", "allowed_in": "Raman", "gruneisen_parameter": 1.4, "slope_cm-1_per_GPa": 7.5, "kinetic_energy_and_motion": "O 89%; turns ZnO groups"}, {"frequency_cm-1": 537, "symmetry": "A1", "allowed_in": "Raman and infrared", "gruneisen_parameter": 0.72, "slope_cm-1_per_GPa": 6.2, "kinetic_energy_and_motion": "O 86%; stretches Zn–O"}, {"frequency_cm-1": 604, "symmetry": "B1", "allowed_in": "neither Raman nor infrared", "gruneisen_parameter": 0.67, "slope_cm-1_per_GPa": 6.5, "kinetic_energy_and_motion": "O 87%; stretches Zn–O"}], "bulk_modulus_GPa": 62, "percent_change_of_axes_for_1_percent_of_volume": {"a": 0.27, "c": 0.47}}, "structure": {"cell": {"a": 4.019, "c": 11.812}, "sites": [["Sr", "2b", "1/3", "2/3", 0], ["Zn", "2a", 0, 0, 0.2188], ["O", "2a", 0, 0, 0.059], ["Se", "2b", "1/3", "2/3", 0.298]], "relaxed_in": "r²SCAN", "starting_structure": "a calculated one, made by putting other elements into a structure from the Materials Project or the Crystallography Open Database and relaxing it with the learned potential PET-OMat"}, "ground_state": {"method": "r²SCAN", "program": "dft", "energy_above_hull_meV_per_atom": 0, "magnetic_order": "none"}, "notes_on_the_results": {"notes": ["A separate calculation of its harmonic spectrum, by frozen waves, found no imaginary mode at its own wavevectors."]}, "run_times": {"this_property": ["r²SCAN relaxation in a fixed cell, 5 runs (8 atoms, 324 k-points): from 17 s (1 step) to 51 s (5 steps) on 4 vCPUs (AMD EPYC), summing to 2.7 min.", "r²SCAN DFPT Γ-point phonons with their ground state, 3 runs (8 atoms, 147 k-points): 23 to 28 s each on 16 vCPUs (Intel Xeon), summing to 78 s.", "Together these used 32 vCPU-minutes."]}}